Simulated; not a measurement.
{"formula": "InBr2Cl", "space_group": "C2", "property": "one free layer's structure and bands, and the energy to peel it off the crystal", "method": {"name": "r²SCAN+rVV10, with HSE06 for the gap that is marked so", "program": "dft", "known_error": "In our tests its exfoliation energies lay within the wide scatter of measurements for three crystals and 35% under the one measurement for a fourth, the gaps of 11 monolayers were on average a fifth narrower than tunnelling spectra give on a substrate (which itself narrows them), and the ionisation energies of three dichalcogenides were within 0.15 eV of the usual values on a substrate, so that with the narrow gaps their affinities came out 0.4 to 0.6 eV too large, while wide-gap BN's ionisation energy was 1.5 eV too small. Those tests were all without HSE06."}, "notes": ["Here k is in the reciprocal vectors of the layer's cell.", "The layer's values leave out spin–orbit coupling.", "The shortest contact between the crystal's layers is Br–Br.", "The layer was relaxed with about 14 Å of vacuum between its images, keeping its symmetry, and wasn't tested for distortions or unstable vibrations. Its cell is converged to about 0.3% by its stress, with any steps made between relaxations in fixed cells.", "The space group and the ground state are the bulk crystal's, as are the sizes of the errors in the later notes, though their warnings about the method hold for the layer too.", "The remaining notes are on the crystal's structure and ground state.", "The gap of a halide in r²SCAN+rVV10 is typically 25 to 35% too narrow, by our tests."], "caution": "Some of these results are doubtful; see the notes after them.", "structure": {"free_layer": {"layer_group_in_its_standard_setting": "c211", "cell": {"a": 6.582, "b": 6.654, "gamma": 119.65}, "columns": ["element", "x", "y", "height_Å"], "atoms": [["In", 0.3336, 0.6672, 0.0], ["In", 0.9995, 0.999, 0.0], ["Br", 0.6677, 0.6811, -1.584], ["Br", 0.0118, 0.3317, -1.557], ["Br", 0.3198, 0.3317, 1.557], ["Br", 0.0134, 0.6811, 1.584], ["Cl", 0.3107, 0.9748, -1.408], ["Cl", 0.6641, 0.9748, 1.408]], "relaxed_in": "r²SCAN+rVV10"}, "bulk_crystal": {"cell": {"a": 6.572, "b": 11.563, "c": 6.534, "beta": 108.16}, "sites": [["In", "2a", 0, 0, 0], ["In", "2a", 0, 0.3336, 0], ["Br", "4c", 0.232, 0.1653, 0.2519], ["Br", "4c", 0.2506, 0.3394, 0.748], ["Cl", "4c", 0.2466, 0.4878, 0.2276]], "relaxed_in": "r²SCAN+rVV10", "starting_structure": "a calculated one from the Open Quantum Materials Database"}}, "values": {"exfoliation_energy_meV_per_Å2": 11.2, "exfoliation_energy_meV_per_atom": 53, "layer_band_gap_eV": 3.81, "layer_gap_is_direct": null, "layer_least_direct_gap_eV": 3.86, "layer_least_direct_gap_at": "Γ", "layer_band_gap_hse06_eV": 4.47, "layer_ionisation_energy_eV": 7.79, "layer_electron_affinity_eV": 3.98, "layer_magnetic_order": "none", "layer_thickness_between_outermost_nuclei_Å": 3.17, "layer_strain_when_freed_percent": {"least": 0.0, "greatest": 0.2}, "layer_spacing_in_the_crystal_Å": 6.21, "shortest_contact_between_layers_Å": 3.78}, "ground_state": {"method": "r²SCAN+rVV10", "program": "dft", "energy_above_hull_meV_per_atom": 3, "magnetic_order": "none"}, "notes_on_the_results": {"notes": ["The layer's gap comes out indirect, with its valence top at a point near k = (0.64, −0.32) and its conduction bottom at Γ, but by under 0.1 eV, too little for the method to settle.", "In HSE06, by the DFT code, at the same positions and without spin–orbit coupling, the layer's gap is 4.47 eV, direct or nearly so. The crystal's gap in HSE06 is 3.86 eV."]}, "run_times": {"this_property": ["r²SCAN+rVV10 single point, 10 runs (8 atoms): from 8 s to 16 s (both of those: 80 k-points) on 4 vCPUs (AMD EPYC), summing to 1.9 min.", "r²SCAN+rVV10 relaxation in a fixed cell, 4 runs (8 atoms, 16 k-points, cell with vacuum): from 8 s to 9 s (both of those: 4 steps) on 16 vCPUs (AMD EPYC), summing to 34 s.", "r²SCAN+rVV10 single point with band energies, 2 runs (8 atoms, 16 k-points, cell with vacuum): 11 s (bands at 34 k-points) and 29 s (bands at 37 k-points) on 16 vCPUs (AMD EPYC).", "HSE06 single point with band energies, 2 runs (8 atoms): 12 s (3×3×3 k-mesh, bands at 4 k-points) and 20 s (9 k-points, bands at 6 k-points, cell with vacuum) on 16 vCPUs (AMD EPYC).", "Together these used 36 vCPU-minutes."]}}